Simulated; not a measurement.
{"formula": "Sr2GaSn6", "space_group": "Amm2", "property": "plasma frequency and Fermi velocity", "method": {"name": "r²SCAN", "program": "The DFT code and BoltzTraP2 26.3.1", "known_error": "In our tests on 28 metals, its plasma frequencies missed the measured ones by 13% in the median and were mostly too high, most of all in the magnets Fe and FeSn, at 1.7 and 2.6 times the measured."}, "notes": ["BoltzTraP2 interpolated the bands from 6740 irreducible k-points. The sums over the Fermi surface are at 300 K, without spin–orbit coupling. The plasma frequency is Drude's, unscreened. All electrons are taken to have one mean free path λ, which isn't calculated. Correlations that make electrons heavier are left out.", "The remaining notes are on the crystal's structure and ground state.", "r²SCAN puts grey tin, the reference for Sn, about 0.1 eV per atom too far below white tin, the metal (against the real difference in Mehl et al., arXiv:2010.07168). So a metal's formation energy can be about 0.1 eV too high for each Sn atom, as our fit to measured intermetallics also finds, with a wide scatter. That changes its energy above the hull only where elemental Sn is a competing phase."], "values": {"plasma_frequency_eV": 4.16, "rms_fermi_velocity_1e5_m_per_s": 8.07, "resistivity_times_mean_free_path_1e-16_ohm_m2": 24.7, "lowest_plasma_frequency_eV": 2.23, "highest_plasma_frequency_eV": 5.04, "resistivity_times_mean_free_path_along_best_axis_1e-16_ohm_m2": 18.0, "resistivity_times_mean_free_path_along_worst_axis_1e-16_ohm_m2": 62.7}, "structure": {"cell": {"a": 4.833, "b": 4.564, "c": 24.241}, "sites": [["Sr", "2a", 0, 0, 0], ["Sr", "2a", 0, 0, 0.3384], ["Ga", "2b", 0.5, 0, 0.5552], ["Sn", "2a", 0, 0, 0.6146], ["Sn", "2a", 0, 0, 0.7324], ["Sn", "2b", 0.5, 0, 0.1175], ["Sn", "2b", 0.5, 0, 0.2361], ["Sn", "2b", 0.5, 0, 0.4471], ["Sn", "2b", 0.5, 0, 0.8751]], "relaxed_in": "r²SCAN", "starting_structure": "a calculated one from the Alexandria database"}, "ground_state": {"method": "r²SCAN", "program": "dft", "energy_above_hull_meV_per_atom": 107, "magnetic_order": "none"}, "notes_on_the_results": {"notes": ["The plasma frequency is 5.04 eV along b, 4.64 along a and 2.23 along c, with a root mean square of 4.16. On their own k-mesh, these sums have 0.30 states per eV and atom at the Fermi level.", "The resistivity times λ is 18.0 × 10⁻¹⁶ Ω m² along b, 20.0 along a and 62.7 along c, with a harmonic mean of 24.7."]}, "run_times": {"this_property": ["r²SCAN single point with band energies, 13 runs (9 atoms, 160 k-points): from 11 s (bands at 68 k-points) to 99 s (bands at 2,246 k-points) on 16 vCPUs (AMD EPYC), summing to 9.5 min.", "BoltzTraP2, band interpolation and Boltzmann transport, 5 runs (9 atoms): from 4 s (5 bands, 68 irreducible k-points) to 34 s (6 bands, 2,498 irreducible k-points) on 4 vCPUs (AMD EPYC), summing to 58 s.", "BoltzTraP2, band interpolation and Boltzmann transport (9 atoms, 6 bands, 6,740 irreducible k-points): 3.0 min on 32 vCPUs (AMD EPYC).", "Together these used 4.2 vCPU-hours."]}}